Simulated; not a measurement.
{"subject": "A step of wet etching: the Si–O bond of Si(CH₃)(OH)₂–OSiH₃, attacked in water by HF, with 4 further water molecules", "context": "The cluster is a free molecule that stands for one site of a low-k organosilicate, with no lattice to hold it. The etchant is met in dilute HF. Clusters and etchants are crossed systematically, so this needn't be a workable etch, and one step's rate isn't a film's etch rate.", "cluster_smiles": "C[Si:1](O)(O)[O:2][SiH3]", "etchant_smiles": "[FH:3]", "numbered_atoms": "1 is the centre, 2 leaves it, and 3 or an atom like it attacks. Protons on N, O, S and halogens are free to move, so the names are of the starting forms.", "total_charge": 0, "method": {"search": "A learned potential (OrbMol-v2), with a correction for the solvent that we fitted to DFT, searched at random for the complexes, intermediates and saddles, with protons passing directly or by way of the other molecules. It kept only paths on which the named etchant breaks the named bond, though a water may bind the centre too, and which leave the cluster's other bonds whole. So an attack by another of the molecules, on another bond or on a capping group may be faster. Most of that search ran on a quicker network that we taught to copy the potential, which then refined the lowest. All structures are closed shells, so no path by way of radicals, or of the solid's own electrons and holes, was searched.", "structures_and_vibrations": "B3LYP-D4 in PySCF, in a C-PCM continuum of water with SMD's radii (but at least 2 Å for metals), then converged the lowest candidates, followed each saddle downhill to both its ends by relaxations in short steps, and gave the vibrations, by differences of its forces. Its basis is def2-SVP on H to F, and def2-TZVP on heavier atoms without the main groups' f functions, with diffuse functions on N, chalcogens and halogens. Every structure, vibration and energy here is from DFT or beyond. ", "energies": "Final energies are single points by PySCF, in the def2-TZVPD basis with density fitting, in SMD's continuum of water at 25 °C, with SMD18's radii for Br and I and at least 2 Å for each metal. Elements past Kr have def2's scalar-relativistic core potentials, and there is no other relativity, no spin–orbit coupling and no counterpoise correction. The second continuum is C-PCM, with 1.2 times the van der Waals radii (1.32 Å for H, and at least 2.4 Å for metals) and no surface tensions. The values in a vacuum are on the same structures. There most ions with two or more negative charges don't bind their last electrons, which only the basis holds in. CCSD(T) is a composite estimate of its basis limit in a vacuum, with ωB97M-V's solvation energy added: Hartree–Fock in quadruple zeta, MP2's correlation extrapolated from triple and quadruple zeta (both by PySCF), and Psi4's DLPNO-CCSD(T) less its local MP2 in triple zeta, with its normal cut-offs, but for a tight one on pairs and looser ones on triples. The bases are jun-cc-pV(n+d)Z for H, B to F and Al to Cl, cc-pwCVnZ for the d block, and aug-cc-pwCVnZ less its highest diffuse shell for the heavier p block, with core potentials from Cu on. The d block's outer cores and the heavier p block's d shells are correlated, and other cores are frozen. On 14 small reactions of ours, the local approximation was 0.014 eV (0.6% of their mean size) from canonical CCSD(T) on average, and at most 0.04 eV (3%), and bound every complex a little too weakly.", "charges_and_bond_orders": "Charges, Wiberg's bond orders (both in intrinsic atomic orbitals) and frontier levels are ωB97M-V's in SMD. Atoms are numbered by their lines in that point's own structure, and angles are in degrees.", "free_energies": "A free energy adds to each method's energy the zero-point and thermal terms of a rigid rotor and harmonic oscillator, with Grimme's free-rotor entropy for soft modes, at 1 mol/L. Each state is the lowest arrangement that was found for it, with no symmetry number or entropy of conformers, so values are for one bond. Changes of conformer and of hydrogen bonds, the moves of protons away from an intermediate's centre or within the reactants' and products' complexes, and a metal's uptake of water are all taken to be fast.", "barriers_and_rates": "The barrier is the largest rise in free energy along the path, from the separate reactants, their complex, or any intermediate that is reached before that rise's top. B3LYP-D4, with estimated thermal terms, judges which minima off the path are so reached. But where such a minimum seemed deep enough to raise the barrier, and its way in lay within about 30 kJ/mol of that top, ωB97M-V at 25 °C settles it for all methods. Every method's barrier is along the path that is lowest by ωB97M-V, which needn't be its own lowest. Rates are Eyring's, with no tunnelling or recrossing. The continuum is that of pure water at 25 °C at every temperature, which is a rough stand-in for a hot or concentrated bath, and its own entropy is counted in the energy. Bringing molecules together costs a gas's entropy here, so a barrier from the separate reactants probably grows too fast with temperature, by roughly 15 kJ/mol in 100 K, and these rates give no reliable activation energy."}, "known_errors": "These calculations missed their check against measurements, in every method. On 31 measured rates of molecules in water, ωB97M-V's barriers are 13 kJ/mol (17%) off on average, which is over a hundredfold in rate. It orders 49 of 53 clearly different pairs of molecules' rates rightly, but its differences are about as far off as the measured ones are large. Against 19 etch rates of Si, Ge and their compounds, each taken as one site's barrier, it's 27 kJ/mol (30%) off, and orders only 16 of 21 clear pairs rightly, so it doesn't predict selectivities. Its 22 activation energies are 30 kJ/mol (51%) too low on average. No molecule tested an oxidation, fluoride's attack on Si, or any bond of Si or Ge but Si–O, and nothing tested HfO₂, ZrO₂, a low-k film or any III–V compound but AlN. For Si–O bonds, ωB97M-V's barriers are 13 kJ/mol (19%) too high on average for four methylsiloxanes with H₃O⁺ and OH⁻, but 30 (30%) too low against six etch rates of silica. In our own tests, three new searches in place of the one, with an earlier and less thorough way of following them up, moved 102 barriers by 4 kJ/mol (6%) on average, 13 of them by over 10, and by at most 26. Converging and vibrating the structures again in a triple-zeta basis on every atom moved 21 smaller cases' barriers by 1.2 kJ/mol (1.4%) on average, and by at most 4. The forces leave out the grid's response. Adding it, on a finer grid, moved 34 structures' free energies by 0.3 kJ/mol on average (0.4% of a typical barrier), and by at most 3.", "separate_reactants": {"about": "The zero of every level is the cluster alone at 1 mol/L, and the etchant together with its waters at 1 mol/L, each in the continuum.", "cluster": {"centre": "Si2", "centre's_charge": 1.86, "centre's_neighbours": [{"atoms": "Si2–O5", "group": "O(Si), which leaves", "length_ang": 1.635, "bond_order": 0.72, "charge": -1.02, "hydrogen_bonds_accepted": 0}, {"atoms": "Si2–C1", "group": "CH₃", "length_ang": 1.839, "bond_order": 0.8, "charge": -0.94, "angle_from_the_leaving_atom": 112}, {"atoms": "Si2–O3", "group": "OH", "length_ang": 1.648, "bond_order": 0.75, "charge": -0.91, "hydrogen_bonds_accepted": 0, "angle_from_the_leaving_atom": 110}, {"atoms": "Si2–O4", "group": "OH", "length_ang": 1.653, "bond_order": 0.74, "charge": -0.92, "hydrogen_bonds_accepted": 0, "angle_from_the_leaving_atom": 104}], "highest_filled_eV": -10.98, "lowest_empty_eV": 0.73}, "etchant_with_its_waters": {"molecules": "HF + 4 H₂O", "highest_filled_eV": -11.544, "imaginary_modes_counted_as_real_per_cm": ["13i"]}}, "mechanism": "associative: the centre takes a new group, and the bond breaks afterwards", "lowest_path_found": [{"point": "the reactants' complex", "molecules": "Si₂CH₈O₃ + HF + 4 H₂O", "free_energy_at_25_C_kJ_per_mol": {"ωB97M-V": 19.4, "PBE0-D3(BJ)": 14.5, "r²SCAN-D4": 11.4, "LC-ωPBE-D3(BJ)": 21.0, "ωB97M-V in C-PCM": 21.2}, "energy_without_thermal_terms_by_ωB97M-V_kJ_per_mol": -45.3, "centre": "Si2", "centre's_charge": 1.83, "centre's_neighbours": [{"atoms": "Si2–O5", "group": "O(Si), which leaves", "length_ang": 1.636, "bond_order": 0.73, "charge": -1.01, "hydrogen_bonds_accepted": 0}, {"atoms": "Si2–C1", "group": "CH₃", "length_ang": 1.839, "bond_order": 0.81, "charge": -0.94, "angle_from_the_leaving_atom": 111}, {"atoms": "Si2–O3", "group": "OH", "length_ang": 1.653, "bond_order": 0.73, "charge": -0.9, "hydrogen_bonds_accepted": 1, "angle_from_the_leaving_atom": 104}, {"atoms": "Si2–O4", "group": "OH", "length_ang": 1.65, "bond_order": 0.74, "charge": -0.9, "hydrogen_bonds_accepted": 1, "angle_from_the_leaving_atom": 110}]}, {"point": "saddle 1", "what": "Between the two ends of its descents, Si2–F7 forms.", "unstable_mode_per_cm": "163i", "that_mode_mostly_changes": ["Si2–F7"], "free_energy_at_25_C_kJ_per_mol": {"ωB97M-V": 66.7, "PBE0-D3(BJ)": 68.1, "r²SCAN-D4": 59.4, "LC-ωPBE-D3(BJ)": 71.2, "ωB97M-V in C-PCM": 70.9}, "energy_without_thermal_terms_by_ωB97M-V_kJ_per_mol": -1.3, "centre": "Si2", "centre's_charge": 1.81, "centre's_neighbours": [{"atoms": "Si2–O5", "group": "O(Si), which leaves", "length_ang": 1.691, "bond_order": 0.63, "charge": -1.04, "hydrogen_bonds_accepted": 0}, {"atoms": "Si2–C1", "group": "CH₃", "length_ang": 1.856, "bond_order": 0.8, "charge": -0.92, "angle_from_the_leaving_atom": 104}, {"atoms": "Si2–O3", "group": "OH", "length_ang": 1.677, "bond_order": 0.7, "charge": -0.87, "hydrogen_bonds_accepted": 1, "angle_from_the_leaving_atom": 97}, {"atoms": "Si2–O4", "group": "OH", "length_ang": 1.676, "bond_order": 0.7, "charge": -0.87, "hydrogen_bonds_accepted": 1, "angle_from_the_leaving_atom": 96}, {"atoms": "Si2–F7", "group": "F", "length_ang": 2.193, "bond_order": 0.21, "charge": -0.64, "hydrogen_bonds_accepted": 1, "angle_from_the_leaving_atom": 174}]}, {"point": "intermediate 1", "what": "an adduct", "molecules": "Si₂CH₈O₃F⁻ + H₃O⁺ + 3 H₂O", "free_energy_at_25_C_kJ_per_mol": {"ωB97M-V": 56.4, "PBE0-D3(BJ)": 58.6, "r²SCAN-D4": 48.4, "LC-ωPBE-D3(BJ)": 60.2, "ωB97M-V in C-PCM": 65.7}, "energy_without_thermal_terms_by_ωB97M-V_kJ_per_mol": -19.6, "centre": "Si2", "centre's_charge": 1.8, "centre's_neighbours": [{"atoms": "Si2–O5", "group": "O(Si), which leaves", "length_ang": 1.765, "bond_order": 0.53, "charge": -1.02, "hydrogen_bonds_accepted": 1}, {"atoms": "Si2–C1", "group": "CH₃", "length_ang": 1.872, "bond_order": 0.77, "charge": -0.93, "angle_from_the_leaving_atom": 95}, {"atoms": "Si2–O3", "group": "OH", "length_ang": 1.678, "bond_order": 0.72, "charge": -0.9, "hydrogen_bonds_accepted": 0, "angle_from_the_leaving_atom": 91}, {"atoms": "Si2–O4", "group": "OH", "length_ang": 1.719, "bond_order": 0.63, "charge": -0.85, "hydrogen_bonds_accepted": 1, "angle_from_the_leaving_atom": 89}, {"atoms": "Si2–F7", "group": "F", "length_ang": 1.828, "bond_order": 0.41, "charge": -0.64, "hydrogen_bonds_accepted": 1, "angle_from_the_leaving_atom": 174}]}, {"point": "saddle 2", "what": "Between the two ends of its descents, H23 moves from O10 to O5.", "unstable_mode_per_cm": "606i", "that_mode_mostly_changes": ["O5–H23", "O10–H23"], "free_energy_at_25_C_kJ_per_mol": {"ωB97M-V": 52.7, "PBE0-D3(BJ)": 54.3, "r²SCAN-D4": 45.3, "LC-ωPBE-D3(BJ)": 55.2, "ωB97M-V in C-PCM": 56.3}, "energy_without_thermal_terms_by_ωB97M-V_kJ_per_mol": -16.6, "note": "By ωB97M-V, with the thermal terms, it lies under a neighbouring minimum, and so is no barrier from that side.", "centre": "Si2", "centre's_charge": 1.82, "centre's_neighbours": [{"atoms": "Si2–O5", "group": "OH(Si), which leaves", "length_ang": 1.884, "bond_order": 0.4, "charge": -0.92, "hydrogen_bonds_accepted": 0}, {"atoms": "Si2–C1", "group": "CH₃", "length_ang": 1.866, "bond_order": 0.78, "charge": -0.93, "angle_from_the_leaving_atom": 91}, {"atoms": "Si2–O3", "group": "OH", "length_ang": 1.676, "bond_order": 0.71, "charge": -0.89, "hydrogen_bonds_accepted": 0, "angle_from_the_leaving_atom": 85}, {"atoms": "Si2–O4", "group": "OH", "length_ang": 1.703, "bond_order": 0.65, "charge": -0.85, "hydrogen_bonds_accepted": 2, "angle_from_the_leaving_atom": 86}, {"atoms": "Si2–F7", "group": "F", "length_ang": 1.733, "bond_order": 0.49, "charge": -0.66, "hydrogen_bonds_accepted": 0, "angle_from_the_leaving_atom": 173}], "other_changing_bonds": [{"atoms": "O5–H23", "length_ang": 1.209, "bond_order": 0.41}, {"atoms": "O10–H23", "length_ang": 1.211, "bond_order": 0.42}]}, {"point": "intermediate 2", "what": "an adduct", "molecules": "Si₂CH₉O₃F + 4 H₂O", "free_energy_at_25_C_kJ_per_mol": {"ωB97M-V": 47.8, "PBE0-D3(BJ)": 54.1, "r²SCAN-D4": 47.5, "LC-ωPBE-D3(BJ)": 53.3, "ωB97M-V in C-PCM": 49.9}, "energy_without_thermal_terms_by_ωB97M-V_kJ_per_mol": -24.2, "centre": "Si2", "centre's_charge": 1.84, "centre's_neighbours": [{"atoms": "Si2–O5", "group": "OH(Si), which leaves", "length_ang": 1.985, "bond_order": 0.33, "charge": -0.86, "hydrogen_bonds_accepted": 0}, {"atoms": "Si2–C1", "group": "CH₃", "length_ang": 1.859, "bond_order": 0.79, "charge": -0.93, "angle_from_the_leaving_atom": 89}, {"atoms": "Si2–O3", "group": "OH", "length_ang": 1.668, "bond_order": 0.72, "charge": -0.89, "hydrogen_bonds_accepted": 0, "angle_from_the_leaving_atom": 82}, {"atoms": "Si2–O4", "group": "OH", "length_ang": 1.691, "bond_order": 0.67, "charge": -0.85, "hydrogen_bonds_accepted": 2, "angle_from_the_leaving_atom": 85}, {"atoms": "Si2–F7", "group": "F", "length_ang": 1.704, "bond_order": 0.52, "charge": -0.64, "hydrogen_bonds_accepted": 0, "angle_from_the_leaving_atom": 173}]}, {"point": "saddle 3", "what": "Between the two ends of its descents, Si2–O5 breaks.", "unstable_mode_per_cm": "119i", "that_mode_mostly_changes": ["Si2–O5"], "free_energy_at_25_C_kJ_per_mol": {"ωB97M-V": 46.0, "PBE0-D3(BJ)": 54.9, "r²SCAN-D4": 48.2, "LC-ωPBE-D3(BJ)": 55.1, "ωB97M-V in C-PCM": 48.1}, "energy_without_thermal_terms_by_ωB97M-V_kJ_per_mol": -21.1, "note": "By ωB97M-V, with the thermal terms, it lies under a neighbouring minimum, and so is no barrier from that side.", "centre": "Si2", "centre's_charge": 1.86, "centre's_neighbours": [{"atoms": "Si2–O5", "group": "OH(Si), which leaves", "length_ang": 2.33, "bond_order": 0.17, "charge": -0.88, "hydrogen_bonds_accepted": 0}, {"atoms": "Si2–C1", "group": "CH₃", "length_ang": 1.846, "bond_order": 0.81, "charge": -0.93, "angle_from_the_leaving_atom": 83}, {"atoms": "Si2–O3", "group": "OH", "length_ang": 1.651, "bond_order": 0.75, "charge": -0.89, "hydrogen_bonds_accepted": 0, "angle_from_the_leaving_atom": 78}, {"atoms": "Si2–O4", "group": "OH", "length_ang": 1.674, "bond_order": 0.69, "charge": -0.85, "hydrogen_bonds_accepted": 2, "angle_from_the_leaving_atom": 80}, {"atoms": "Si2–F7", "group": "F", "length_ang": 1.663, "bond_order": 0.57, "charge": -0.62, "hydrogen_bonds_accepted": 0, "angle_from_the_leaving_atom": 174}]}, {"point": "the products' complex", "molecules": "SiCH₅O₂F + SiH₄O + 4 H₂O", "free_energy_at_25_C_kJ_per_mol": {"ωB97M-V": 11.0, "PBE0-D3(BJ)": 8.8, "r²SCAN-D4": 5.6, "LC-ωPBE-D3(BJ)": 16.6, "ωB97M-V in C-PCM": 13.8}, "energy_without_thermal_terms_by_ωB97M-V_kJ_per_mol": -57.5, "centre": "Si2", "centre's_charge": 1.89, "centre's_neighbours": [{"atoms": "Si2–O5", "group": "OH(Si), which leaves", "length_ang": 3.602, "bond_order": 0, "charge": -0.9, "hydrogen_bonds_accepted": 1}, {"atoms": "Si2–C1", "group": "CH₃", "length_ang": 1.834, "bond_order": 0.82, "charge": -0.94}, {"atoms": "Si2–O3", "group": "OH", "length_ang": 1.636, "bond_order": 0.77, "charge": -0.91, "hydrogen_bonds_accepted": 1}, {"atoms": "Si2–O4", "group": "OH", "length_ang": 1.64, "bond_order": 0.76, "charge": -0.91, "hydrogen_bonds_accepted": 1}, {"atoms": "Si2–F7", "group": "F", "length_ang": 1.622, "bond_order": 0.62, "charge": -0.59, "hydrogen_bonds_accepted": 0}]}], "barrier": {"at_25_C_kJ_per_mol": {"ωB97M-V": 66.7, "PBE0-D3(BJ)": 68.1, "r²SCAN-D4": 59.4, "LC-ωPBE-D3(BJ)": 71.2, "ωB97M-V in C-PCM": 70.9}, "range_over_the_methods_kJ_per_mol": 11.8, "that_range_as_percent_of_ωB97M-V's_barrier": 18, "by_ωB97M-V_it_runs": "from the separate reactants to saddle 1", "its_parts_by_ωB97M-V_kJ_per_mol": {"energy_in_a_vacuum": -21.5, "the_continuum": 20.2, "zero_point_energy": 11.7, "thermal_enthalpy": -2.7, "minus_T_times_entropy": 59.1}, "the_same_rise_by_the_structures'_B3LYP-D4_kJ_per_mol": 71.6}, "rates": [{"celsius": 25, "barrier_by_ωB97M-V_kJ_per_mol": 66.7, "log10_of_the_rate_per_second_with_1_mol_per_L_of_etchant": {"ωB97M-V": 1.1, "PBE0-D3(BJ)": 0.9, "r²SCAN-D4": 2.4, "LC-ωPBE-D3(BJ)": 0.3, "ωB97M-V in C-PCM": 0.4}, "log10_of_the_dilute_rate_constant_from_the_separate_reactants_by_ωB97M-V_L_per_mol_s": 1.1}, {"celsius": 80, "barrier_by_ωB97M-V_kJ_per_mol": 78.0, "log10_of_the_rate_per_second_with_1_mol_per_L_of_etchant": {"ωB97M-V": 1.3, "PBE0-D3(BJ)": 1.1, "r²SCAN-D4": 2.4, "LC-ωPBE-D3(BJ)": 0.7, "ωB97M-V in C-PCM": 0.7}}], "net_reaction": {"about": "That bond's reaction with the neutral reagent, between separate molecules in the continuum with no explicit water, each at 1 mol/L but for water, which is pure. Against eight measured equilibria, ωB97M-V's net reactions are 28 kJ/mol (109%) too favourable for the four in which HF replaces a borate's OH, and 6 (47%) off on average for the rest. Against the NBS tables (Wagman et al., J. Phys. Chem. Ref. Data 11, Suppl. 2, 1982), ωB97M-V in SMD hydrates a lone HF 14 kJ/mol (43%) too weakly, and a water 4 kJ/mol (16%) too strongly, which by itself makes the side with HF too high.", "smiles": "C[Si](O)(O)O[SiH3] + F >> C[Si](O)(O)F + O[SiH3]", "free_energy_at_25_C_kJ_per_mol": {"ωB97M-V": -34.7, "PBE0-D3(BJ)": -32.7, "r²SCAN-D4": -36.9, "LC-ωPBE-D3(BJ)": -32.0, "CCSD(T)": -32.4, "ωB97M-V in C-PCM": -31.3}, "energy_without_thermal_terms_by_ωB97M-V_kJ_per_mol": -27.6}, "other_saddles_or_held_points": {"about": "These are the structures' own B3LYP-D4 energies, with no thermal terms, above the reactants' complex. None is on the paths above.", "list": [{"between": ["intermediate 1", "an adduct"], "is_a_saddle": true, "energy_kJ_per_mol": 61.3, "changing_bonds_ang": ["O–H 1.20", "O–H 1.22"]}, {"between": ["the reactants' complex", "an adduct"], "is_a_saddle": true, "energy_kJ_per_mol": 74.6, "changing_bonds_ang": ["Si–F 2.33", "O–H 1.46", "O–H 1.05"]}]}, "starts_in_the_search": 10009, "series": ["Si–OSiH₃, with OH or CH₃ on the centre, in which what changes is the number of CH₃ groups on the centre", "Si(OH)₂R–OSiH₃, in which what changes is the group R on the centre", "Si(CH₃)(OH)₂–OSiH₃ with each etchant"], "structures_ang": {"the separate cluster": ["C -0.397 -0.706 -1.971", "Si 0.187 -0.639 -0.228", "O 1.637 -1.423 -0.179", "O -0.876 -1.294 0.856", "O 0.368 0.902 0.288", "Si 0.000 2.008 1.450", "H -0.552 -1.749 -2.290", "H -1.351 -0.166 -2.078", "H 0.341 -0.245 -2.646", "H 2.095 -1.509 0.671", "H -1.137 -2.221 0.750", "H 0.542 1.575 2.761", "H 0.614 3.298 1.059", "H -1.471 2.168 1.558"], "the reactants' complex": ["C 1.554 2.522 0.059", "Si 0.151 1.337 -0.037", "O -0.340 0.775 1.438", "O 0.605 0.074 -0.997", "O -1.181 2.061 -0.651", "Si -2.577 1.913 -1.508", "F 1.243 -0.938 2.731", "O 3.070 -1.128 -0.678", "O 1.536 -2.556 1.021", "O -2.467 -1.021 1.273", "O -0.742 -2.222 -0.438", "H 1.273 3.409 0.648", "H 2.425 2.049 0.540", "H 1.855 2.855 -0.947", "H 0.278 0.206 1.956", "H 0.088 -0.768 -0.921", "H -3.017 3.269 -1.910", "H -2.352 1.079 -2.714", "H -3.622 1.280 -0.666", "H 1.381 -1.686 1.972", "H 2.270 -0.609 -0.924", "H 3.357 -1.562 -1.496", "H 2.193 -2.144 0.395", "H 0.686 -2.563 0.510", "H -1.816 -0.295 1.410", "H -3.241 -0.592 0.877", "H -1.121 -2.849 -1.073", "H -1.489 -1.897 0.129"], "saddle 1": ["C 0.886 -2.649 1.161", "Si 0.696 -1.083 0.183", "O -0.498 -1.053 -0.995", "O 1.079 0.376 0.913", "O 2.019 -1.109 -0.869", "Si 3.494 -0.419 -1.013", "F -1.044 -0.820 1.492", "O -1.864 3.035 0.392", "O -3.130 -0.478 -1.381", "O 0.677 2.707 -0.501", "O -2.811 0.689 0.917", "H 1.061 -2.420 2.224", "H -0.024 -3.263 1.100", "H 1.736 -3.240 0.789", "H -0.116 -1.046 -1.886", "H 0.482 0.582 1.650", "H 4.235 -1.126 -2.087", "H 3.389 1.018 -1.377", "H 4.269 -0.526 0.251", "H -2.430 1.620 0.736", "H -0.932 2.955 0.052", "H -1.808 3.608 1.172", "H -2.197 -0.798 -1.288", "H -3.684 -1.273 -1.355", "H 0.906 1.856 -0.057", "H 0.707 2.512 -1.450", "H -3.095 0.309 0.022", "H -2.002 0.036 1.209"], "intermediate 1": ["C 0.526 -0.555 1.610", "Si 1.186 -0.561 -0.142", "O 2.789 -0.916 -0.491", "O 0.092 -0.353 -1.451", "O 1.515 1.173 -0.177", "Si 2.641 2.042 -0.990", "F 0.810 -2.344 -0.288", "O -0.607 2.645 0.648", "O -3.272 -0.690 0.379", "O -1.754 -2.936 0.316", "O -1.952 1.085 -0.887", "H 0.667 -1.524 2.111", "H 0.993 0.233 2.218", "H -0.558 -0.353 1.587", "H 2.960 -1.861 -0.612", "H -0.256 -1.194 -1.784", "H 3.983 1.949 -0.359", "H 2.763 1.619 -2.410", "H 2.219 3.466 -0.962", "H 0.234 2.150 0.455", "H -0.771 2.519 1.595", "H -1.548 1.763 -0.231", "H -2.708 -1.511 0.371", "H -3.404 -0.474 1.315", "H -2.078 -3.552 -0.359", "H -0.811 -2.771 0.083", "H -1.139 0.538 -1.201", "H -2.519 0.411 -0.341"], "saddle 2": ["C -1.353 1.655 1.722", "Si -0.537 -0.023 1.726", "O 0.797 -0.348 2.688", "O -1.037 -1.157 0.558", "O 0.724 0.557 0.451", "Si 2.382 0.578 0.618", "F -1.607 -0.735 2.887", "O 0.744 -2.339 -1.187", "O 1.225 -0.529 -3.154", "O -0.098 1.246 -1.718", "O -2.432 -0.025 -1.573", "H -2.251 1.694 2.355", "H -1.636 1.942 0.697", "H -0.640 2.415 2.081", "H 0.589 -0.755 3.542", "H -1.663 -1.804 0.918", "H 2.811 1.481 1.710", "H 2.890 1.119 -0.669", "H 2.948 -0.774 0.815", "H 0.105 -1.922 -0.560", "H 0.306 -3.145 -1.497", "H 2.178 -0.357 -3.186", "H 0.298 0.920 -0.621", "H 1.108 -1.243 -2.473", "H -3.184 0.481 -1.227", "H 0.421 0.659 -2.350", "H -2.054 -0.491 -0.792", "H -1.035 0.900 -1.762"], "intermediate 2": ["C -1.363 1.655 1.722", "Si -0.593 -0.036 1.785", "O 0.787 -0.330 2.673", "O -1.053 -1.153 0.601", "O 0.735 0.565 0.439", "Si 2.410 0.547 0.597", "F -1.629 -0.724 2.951", "O 0.739 -2.308 -1.174", "O 1.291 -0.538 -3.182", "O -0.139 1.336 -1.811", "O -2.471 -0.084 -1.575", "H -2.276 1.715 2.331", "H -1.615 1.929 0.686", "H -0.646 2.406 2.090", "H 0.644 -0.744 3.537", "H -1.670 -1.824 0.935", "H 2.839 1.446 1.688", "H 2.913 1.069 -0.696", "H 2.916 -0.824 0.803", "H 0.100 -1.899 -0.544", "H 0.300 -3.112 -1.490", "H 2.243 -0.362 -3.160", "H 0.359 0.903 -0.472", "H 1.137 -1.218 -2.477", "H -3.241 0.392 -1.229", "H 0.389 0.750 -2.412", "H -2.057 -0.503 -0.788", "H -1.047 0.947 -1.829"], "saddle 3": ["C -1.398 1.621 1.766", "Si -0.741 -0.097 1.931", "O 0.700 -0.340 2.699", "O -1.094 -1.148 0.678", "O 0.803 0.651 0.354", "Si 2.452 0.571 0.527", "F -1.753 -0.769 3.067", "O 0.735 -2.258 -1.133", "O 1.336 -0.575 -3.208", "O -0.159 1.381 -1.973", "O -2.462 -0.085 -1.547", "H -2.310 1.745 2.368", "H -1.636 1.849 0.717", "H -0.649 2.352 2.106", "H 0.659 -0.822 3.539", "H -1.657 -1.897 0.935", "H 2.897 1.434 1.645", "H 3.055 1.067 -0.736", "H 2.904 -0.819 0.760", "H 0.117 -1.829 -0.500", "H 0.272 -3.056 -1.431", "H 2.285 -0.381 -3.155", "H 0.426 0.969 -0.528", "H 1.164 -1.215 -2.472", "H -3.226 0.412 -1.218", "H 0.378 0.763 -2.526", "H -2.051 -0.475 -0.745", "H -1.046 0.951 -1.920"], "the products' complex": ["C 1.803 2.257 0.253", "Si 0.010 1.870 0.283", "O -0.459 1.341 -1.192", "O -0.462 0.845 1.473", "O 0.552 -1.590 1.130", "Si 2.156 -1.962 1.327", "F -0.825 3.217 0.629", "O -2.599 -0.281 -1.187", "O -0.572 -2.198 -1.171", "O -3.159 0.093 1.439", "O 1.215 -0.513 -2.494", "H 2.386 1.340 0.072", "H 2.126 2.690 1.213", "H 2.033 2.974 -0.552", "H -1.295 0.801 -1.263", "H -0.087 -0.079 1.428", "H 2.950 -1.493 0.162", "H 2.601 -1.263 2.554", "H 2.347 -3.426 1.481", "H 0.097 -1.870 0.273", "H -2.968 -0.158 -0.274", "H -3.342 -0.193 -1.803", "H -1.371 -1.624 -1.207", "H 0.080 -1.725 -1.740", "H -3.742 0.834 1.665", "H -2.247 0.427 1.593", "H 0.723 0.236 -2.090", "H 2.050 -0.551 -2.002"]}, "run_times": ["search by a learned potential (OrbMol-v2) plus a model of solvation (28 atoms): 696 s on 32 vCPUs (AMD EPYC).", "convergence of saddles, with the descents to their ends, by B3LYP-D4 in C-PCM water, in PySCF, 5 runs (28 atoms): 474 to 857 s each on 8 vCPUs (AMD EPYC, Intel Xeon).", "relaxation of the lowest candidates by B3LYP-D4 in C-PCM water, in PySCF, 5 runs (28 atoms): 41 to 492 s each on 8 vCPUs (AMD EPYC, Intel Xeon).", "vibrations by B3LYP-D4 in C-PCM water, in PySCF, 7 runs (28 atoms): 833 to 1,209 s each on 16 vCPUs (AMD EPYC, Intel Xeon).", "def2-TZVPD single points in PySCF, in four functionals in SMD water, and in ωB97M-V also in C-PCM and a vacuum, 14 runs (2 to 28 atoms): 11 to 1,720 s each on 4 vCPUs (AMD EPYC, Intel Xeon).", "search by a learned potential (OrbMol-v2) plus a model of solvation, 2 runs (14 atoms): 100 to 386 s each on 16 vCPUs (AMD EPYC, Intel Xeon).", "relaxation of the lowest candidates by B3LYP-D4 in C-PCM water, in PySCF, 5 runs (2 to 14 atoms): 12 to 193 s each on 4 vCPUs (AMD EPYC).", "vibrations by B3LYP-D4 in C-PCM water, in PySCF, 5 runs (2 to 14 atoms): 7 to 393 s each on 4 vCPUs (AMD EPYC, Intel Xeon).", "search by a learned potential (OrbMol-v2) plus a model of solvation, 3 runs (2 to 10 atoms): 11 to 195 s each on 4 vCPUs (AMD EPYC)."]}